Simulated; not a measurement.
{"formula": "Hg2MoF5", "space_group": "C2/m", "property": "electric field gradients and quadrupole couplings", "method": {"name": "r²SCAN+U (U = 2.7 eV on Mo)", "program": "dft", "known_error": "These runs use the DFT code's usual PAW data, as the ground state did."}, "notes": ["The gradients are for atoms at rest. Vzz is the tensor's principal value of largest size. A coupling is the size of eQVzz/h, for the isotope's tabulated quadrupole moment Q (Stone, IAEA, INDC(NDS)-0833, 2021). A site's number counts its element's sites in the structure's order.", "Spin–orbit coupling is left out, which can move the gradients at and beside Hg. In our tests it moved some heavy elements' by next to nothing, and Bi's in Bi₂Se₃ by over half.", "We haven't compared a gradient at Hg with measurement, so the known error doesn't cover it.", "The gradients are those of the magnetic state, whose order, uneven filling of the orbitals or slight distortion can give a site a gradient or an asymmetry that the structure's symmetry forbids. Where it makes a site's atoms differ, the largest is given. An NQR line leaves out the hyperfine field of that order, which would split it.", "The remaining notes are on the crystal's structure and ground state.", "r²SCAN+U can choose the wrong magnetic order, or give one to a crystal that really has none."], "caution": "Some of these results are doubtful; see the notes after them.", "structure": {"cell": {"a": 9.714, "b": 7.92, "c": 4.184, "beta": 113.41}, "sites": [["Hg", "4i", 0.098, 0, 0.8396], ["Mo", "2b", 0, 0.5, 0], ["F", "2d", 0, 0.5, 0.5], ["F", "8j", 0.1571, 0.3315, 0.1379]], "relaxed_in": "r²SCAN+U (U = 2.7 eV on Mo)", "starting_structure": "a calculated one from the Alexandria database"}, "values": {"sites": {"Hg": {"Vzz_1e21_V_per_m2": -16.3, "asymmetry": 0.59, "Vzz_axis": "at 66° to its shortest bond (to F)", "isotope": "201Hg", "quadrupole_coupling_size_MHz": 153, "highest_NQR_line_MHz": 80.8}, "Mo": {"Vzz_1e21_V_per_m2": -2.67, "asymmetry": 0.66, "isotope": "95Mo", "quadrupole_coupling_size_MHz": 1.42, "highest_NQR_line_MHz": 0.398}, "F1": {"Vzz_1e21_V_per_m2": 14.8, "asymmetry": 0.01}, "F2": {"Vzz_1e21_V_per_m2": -7.41, "asymmetry": 0.55}}}, "ground_state": {"method": "r²SCAN+U", "program": "dft", "energy_above_hull_meV_per_atom": 101, "magnetic_order": "antiferromagnetic"}, "notes_on_the_results": {"notes": ["At Mo, F1 and F2, a coarser mesh of k-points may change the gradient by up to a quarter, or by 0.04 × 10²¹ V/m² where it is small.", "The remaining notes are on the crystal's structure and ground state.", "The electrons with a U may settle in several states, and this is the lowest that a search found in this cell.", "The crystal comes out as a metal with its U, which suits insulators: a U favours moments, and an order of charges or orbitals that would open a gap can be missed."]}, "run_times": {"this_property": ["r²SCAN+U single point with electric field gradients (16 atoms, 672 k-points, spin-polarised): 96 s on 16 vCPUs (Intel Xeon).", "r²SCAN+U single point with electric field gradients on a coarser k-mesh as a check (16 atoms, 320 k-points, spin-polarised): 4.1 min on 16 vCPUs (Intel Xeon).", "Together these used 91 vCPU-minutes."]}}